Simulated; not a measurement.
{"title": "Co-reactant's ligand exchange, on α-cristobalite SiO₂(101) with 4.9 single silanols per nm²: first Hf(NEtMe)₄ binds at O–H and loses NEtMe as HNEtMe; and in this step Me₂NNH₂ replaces the grafted group's NEtMe with NHNMe₂, releasing HNEtMe", "sort": "co-reactant's ligand exchange", "process": "Steps of this sort occur in a co-reactant's half-cycle of atomic layer deposition. These molecules and this surface are one of many combinations that were calculated for comparison, and need not be a working process.", "equation": "O–Hf(NEtMe)₃* + Me₂NNH₂ → O–Hf(NEtMe)₂(NHNMe₂)* + HNEtMe", "notation": "A star marks what is bound to the surface. The atoms before a grafted atom count the surface's hydrogens that its ligands have taken, and it may be bonded to more. NEtMe is ethylmethylamido.", "surface": "α-cristobalite SiO₂(101) with 4.9 single silanols per nm², carrying the product of O–H* + Hf(NEtMe)₄ → O–Hf(NEtMe)₃* + HNEtMe. Its Hf atom is bonded to one O and one OH of the face's own", "molecules": ["Hf(NEtMe)₄, tetrakis(ethylmethylamido)hafnium (TEMAH)", "Me₂NNH₂, 1,1-dimethylhydrazine", "HNEtMe, ethylmethylamine"], "series": [{"series": "on α-cristobalite SiO₂(101) with 4.9 single silanols per nm²: first HfL₄ binds at O–H and loses L as HL; and in this step Me₂NNH₂ replaces the grafted group's L with NHNMe₂, releasing HL", "what_changes": "the ligand L", "here": "NEtMe"}, {"series": "on α-cristobalite SiO₂(101) with 4.9 single silanols per nm²: first Hf(NEtMe)₄ binds at O–H and loses NEtMe as HNEtMe; and in this step HY replaces the grafted group's NEtMe with Y, releasing HNEtMe", "what_changes": "the molecule HY", "here": "Me₂NNH₂"}], "method": {"slab": "The slab was cut from the bulk crystal, with two sheets of tetrahedra. Its lowest layers are held at the bulk's places, and their cut bonds are capped with H. Its top was annealed with the learned potential PET-MAD-S 1.6, and r²SCAN+rVV10 then chose among several forms. The cell has r²SCAN+rVV10's own lattice constants. For this record DFT relaxed all but the 40 held atoms of the slab's 148 (HfSi₃₂C₉H₃₉N₃O₆₄), in a periodic cell of 12.86 by 12.86 Å at 99° (1.63 nm²) that is 27.5 Å high.", "dft": "Plane-wave PAW DFT in our DFT code, with a cutoff of 540 eV (around which the plane waves fade out), the Γ point alone, Gaussian smearing of 0.01 eV and a dipole correction. Each gas is one molecule in a box, at the same cutoff. Structures were converged on r²SCAN+rVV10's own forces, to 0.03 eV/Å unless a doubt says otherwise, by our optimiser, in which a learned potential only chooses the next point. Each energy is then a single point with a search for lower electronic states, magnetic ones included. The values in HSE06-D3(BJ), rev-vdW-DF2, RPBE and ωB97M-V are such single points on r²SCAN+rVV10's structures, and not those methods' own minima or saddles. RPBE has no dispersion term, so can put a state that dispersion binds, as it does a large adsorbed molecule, far too high.", "search": "Paths were searched with the potential PET-MAD (PET-MAD-S 1.6, learned from r²SCAN without spin), with D3(BJ) added. From 9 choices of reacting atoms it relaxed 288 poses with the bonds half made, tried to climb from 41 of them to saddles, and drove the bonds from 20 other starts, and found 11 paths, repeats included. The choices were of these sorts: at the grafted Hf, with the molecule's hydrogen going straight to the NEtMe; at the grafted Hf, with the molecule's proton passed on by an OH bonded to one Si; at the grafted Hf, with the molecule's proton passed on by an OH bonded to one Hf and one Si. A second learned potential made 180 further searches for saddles and relaxed 200 poses of the adsorbed gas. 7 of the lowest paths were then tried in DFT. The record gives one that runs downhill from the gas if there is one, and otherwise the lowest, preferring those without side reactions. Each saddle has a negative curvature in DFT, and was followed down on both sides. A lower path, or another reaction altogether, may exist. Any barrier between the gas and the path's start wasn't searched for in DFT.", "zero_point_terms": "They are harmonic, from the vibrations of 15 atoms at and around the reacting bonds, with all the others held. Each is for r²SCAN+rVV10's own states, and needn't suit a method whose value is between others. None is given for a value whose free molecule isn't wholly among those atoms. ", "warnings": "The optimiser's points go through the program's interface for dynamics, which can warn of a trajectory's energy whenever the search jumps to an unrelated structure. A real change of electronic state at a given structure shows against its single point, and is then listed as a doubt."}, "known_errors": ["This sort of step missed our check against measurements. Against 4 measured apparent activation energies, of silanes with silica's OH and of water with Al–CH₃, with zero-point terms added, r²SCAN+rVV10 was off by 0.27 eV on average (31% of their mean size), and too low in 2. On the same structures the error was 0.26 eV (30%) in HSE06-D3(BJ), 0.28 eV (33%) in rev-vdW-DF2, 0.48 eV (56%) in RPBE. Of 5 differences over 0.3 eV between those cases, r²SCAN+rVV10 had the right sign in 3, and was off by 0.45 eV (55%) on average. One reference was measured in supercritical CO₂, and one is our slope through two measured rates. No barrier of a metal precursor, or on a nitride, was checked. As a rough test of energies, one molecule's ligand exchanges in r²SCAN+rVV10 released this share of a whole cycle's measured heat, which includes the film's condensation: 72% for Al₂O₃.", "In 97 random steps of this kind, searched with one potential, a second search with twice the tries found a path more than 0.1 eV lower, or one with no barrier, in 16, where barriers averaged 0.9 eV. Three slower ones hadn't ended, and neither search can find a mechanism that wasn't among its routes.", "On our structures, mostly of non-metals, VASP's single points repeated 133 of r²SCAN+rVV10's barriers to 0.008 eV on average (1% of their mean size), and 159 reaction energies to 0.012 eV (1%). A finer k-mesh moved such values by under 0.01 eV on average (under 1%), and by 0.17 eV at most.", "Energies are electronic ones, extrapolated to no smearing, with no zero-point, thermal or entropy terms and no spin–orbit coupling. They hold for this slab and coverage, and the slab's size wasn't varied for this case."], "doubts": ["Some of these results are doubtful; see the notes after them."], "reacting_bonds": {"site_and_mechanism": "at the grafted Hf, with the molecule's proton passed on by an OH bonded to one Si", "bonds_to_form": ["Hf112–N152", "H159–O105", "H109–N127"], "bonds_to_break": ["N152–H159", "O105–H109"], "bonds_free_to_break_or_stay": ["Hf112–N127"]}, "outcome": "Two saddles were found on the path.", "values": [{"quantity": "barrier"}, {"quantity": "saddle's energy from the gas"}, {"quantity": "reverse barrier"}, {"quantity": "adsorption energy", "definition": "The energy of the adsorbed complex less that of the reactants apart. It's negative where the gas binds, before it reacts. Only places near the reacting sites were searched.", "eV": {"r²SCAN+rVV10": -1.08, "HSE06-D3(BJ)": -1.07, "rev-vdW-DF2": -1.0, "RPBE": -0.02, "ωB97M-V": -1.01}, "agreement": "The slab's 4 methods with dispersion agree on the sign, and span 0.08 eV, or 7% of r²SCAN+rVV10's value."}, {"quantity": "reaction energy", "definition": "The energy of the products apart less that of the reactants apart. It's negative where the step releases energy. The surface after was relaxed from this path's end, and may not be in its lowest form.", "eV": {"r²SCAN+rVV10": -0.14, "HSE06-D3(BJ)": -0.1, "rev-vdW-DF2": -0.1, "RPBE": 0.16, "ωB97M-V": -0.2}, "agreement": "The slab's 4 methods with dispersion agree on the sign, and span 0.10 eV, or 71% of r²SCAN+rVV10's value. RPBE, without dispersion, has the opposite sign to r²SCAN+rVV10."}, {"quantity": "reaction energy to the lowest product found", "definition": "The same equation's energy, to the lowest product of a separate search over sites and conformers, which a learned potential proposed and DFT relaxed. No path to that product was calculated. This case's series take this value. Its route or site, before it relaxed: at the grafted Hf, with the molecule's hydrogen going straight to the NEtMe. In it Hf112 is bonded to O98, N127, N139, N152, N150 and O104; N152 is bonded to H160, N150 and Hf112.", "eV": {"r²SCAN+rVV10": -0.42, "HSE06-D3(BJ)": -0.39, "rev-vdW-DF2": -0.39, "RPBE": -0.4, "ωB97M-V": -0.42}, "agreement": "The slab's 4 methods with dispersion agree on the sign, and span 0.03 eV, or 7% of r²SCAN+rVV10's value. RPBE, without dispersion, has the same sign as r²SCAN+rVV10."}, {"quantity": "reaction energy before anything leaves", "definition": "The energy of the path's end less that of the reactants apart.", "eV": {"r²SCAN+rVV10": -0.37, "HSE06-D3(BJ)": -0.15, "rev-vdW-DF2": -0.17, "RPBE": 1.41, "ωB97M-V": -0.48}, "agreement": "The slab's 4 methods with dispersion agree on the sign, and span 0.33 eV, or 89% of r²SCAN+rVV10's value. RPBE, without dispersion, has the opposite sign to r²SCAN+rVV10."}, {"quantity": "desorption energy of what leaves", "definition": "The energy of the products apart less that of the path's end. It includes the surface's relaxation afterwards, and no barrier to it was searched for.", "eV": {"r²SCAN+rVV10": 0.22, "HSE06-D3(BJ)": 0.05, "rev-vdW-DF2": 0.07, "RPBE": -1.25, "ωB97M-V": 0.28}, "agreement": "The slab's 4 methods with dispersion agree on the sign, and span 0.23 eV, or 105% of r²SCAN+rVV10's value. RPBE, without dispersion, has the opposite sign to r²SCAN+rVV10."}], "notes": ["No rate is given, since the barrier or the vibrations that were calculated don't support one."], "states": {"about": "All of these are r²SCAN+rVV10's, unless a key names another method. An atom's number is its place in the cell, and a bonded neighbour is any atom within about 1.3 times the sum of the covalent radii, which at a saddle can be a mere contact. Energies count from the surface before the step, with any arriving gas far away. An imaginary wavenumber is from DFT's curvature along a direction that the optimiser's model gave, so its size is a lower limit. Stiff vibrations are the harmonic ones above 1300 cm⁻¹, of the atoms around the reacting bonds alone. A slab's gap and edges are those of the whole thin slab at its k-points, surface states and underside included, so they aren't the material's own. Where a molecule has no bound empty level, its LUMO is a state of its box. The dipole is the whole cell's, and is positive where its positive end is on top.", "in_order": [{"state": "the surface before the step", "is": "a minimum", "lengths_Å": {"H109–N127": 3.37, "O105–H109": 1.02, "Hf112–N127": 2.03}, "stiff_vibrations_per_cm": [2686], "bonded_neighbours_Å": {"O105": "H109 1.02, Si82 1.61", "H109": "O105 1.02", "Hf112": "O98 1.99, O104 2.53, N127 2.03, N139 2.04, N115 2.11", "N127": "C128 1.45, C126 1.46, Hf112 2.03"}, "bader_charges_e": {"O105": -1.52, "H109": 0.62, "Hf112": 2.52, "N127": -1.25}, "gap_eV": {"r²SCAN+rVV10": 3.57, "HSE06-D3(BJ)": 4.36}, "band_edges_from_the_vacuum_eV": {"r²SCAN+rVV10": {"highest_filled": -4.76, "lowest_empty": -1.2}, "HSE06-D3(BJ)": {"highest_filled": -5.38, "lowest_empty": -1.02}}, "dipole_e_Å": 0.29}, {"state": "the arriving gas", "is": "a molecule of C₂H₈N₂", "lengths_Å": {"N152–H159": 1.03}, "stiff_vibrations_per_cm": [1328, 1655, 3311, 3525], "bonded_neighbours_Å": {"N152": "H160 1.01, H159 1.03, N150 1.43", "H159": "N152 1.03"}, "bader_charges_e": {"N152": -0.68, "H159": 0.31}, "homo_lumo_gap_eV": {"r²SCAN+rVV10": 5.11, "HSE06-D3(BJ)": 5.56}}, {"state": "the adsorbed complex", "is": "a minimum off the path, the lowest that was found with the gas whole, which may lie at another site", "energy_eV": -1.08, "lengths_Å": {"N152–H159": 1.02, "N152–H108": 1.58, "N150–H110": 1.74}, "stiff_vibrations_per_cm": [1303, 1663, 2775, 3372, 3462], "bonded_neighbours_Å": {"H108": "O104 1.04", "H110": "O106 1.00", "N150": "N152 1.44, C151 1.46, C149 1.46", "N152": "H160 1.02, H159 1.02, N150 1.44", "H159": "N152 1.02"}, "bader_charges_e": {"H108": 0.63, "H110": 0.61, "N150": -0.72, "N152": -0.77, "H159": 0.39, "sum over the atoms from the gas": 0.13}, "gap_eV": {"r²SCAN+rVV10": 3.75, "HSE06-D3(BJ)": 4.35}, "dipole_e_Å": 0.78}, {"state": "the path's start", "is": "a minimum", "energy_eV": -0.06, "lengths_Å": {"Hf112–N152": 2.49, "H159–O105": 2.13, "H109–N127": 3.32, "N152–H159": 1.02, "O105–H109": 0.96, "Hf112–N127": 2.04}, "other_bonds_since_the_reactants": "Si81–N150 formed, and O104–Hf112 parted"}, {"state": "saddle 1", "is": "a saddle", "energy_eV": 0.21, "lengths_Å": {"Hf112–N152": 2.34, "H159–O105": 2.04, "H109–N127": 1.69, "N152–H159": 1.02, "O105–H109": 1.03, "Hf112–N127": 2.15}, "angles_deg": {"H159–N152–Hf112": 103, "N127–Hf112–N152": 88, "N152–H159–O105": 137, "H109–O105–H159": 81, "O105–H109–N127": 160, "Hf112–N127–H109": 98}, "imaginary_wavenumber_per_cm": 47, "stiff_vibrations_per_cm": [1354, 1613, 2439, 3320, 3381], "bonded_neighbours_Å": {"O105": "H109 1.03, Si82 1.60", "H109": "O105 1.03", "Hf112": "N139 2.05, N115 2.14, N127 2.15, N152 2.34, O98 2.07, O104 2.64", "N127": "C128 1.46, C126 1.46, Hf112 2.15", "N152": "H159 1.02, H160 1.03, N150 1.44, Hf112 2.34", "H159": "N152 1.02"}, "bader_charges_e": {"O105": -1.53, "H109": 0.63, "Hf112": 2.55, "N127": -1.23, "N152": -0.81, "H159": 0.43}, "gap_eV": {"r²SCAN+rVV10": 3.28, "HSE06-D3(BJ)": 4.05}, "dipole_e_Å": 0.33}, {"state": "intermediate 1", "is": "a minimum", "energy_eV": -0.37, "lengths_Å": {"Hf112–N152": 2.3, "H159–O105": 1.78, "H109–N127": 1.04, "N152–H159": 1.05, "O105–H109": 1.84, "Hf112–N127": 2.36}}, {"state": "saddle 2", "is": "a saddle", "energy_eV": -0.24, "lengths_Å": {"Hf112–N152": 2.24, "H159–O105": 1.24, "H109–N127": 1.03, "N152–H159": 1.3, "O105–H109": 2.03, "Hf112–N127": 2.39}, "angles_deg": {"H159–N152–Hf112": 105, "N127–Hf112–N152": 85, "N152–H159–O105": 166, "H109–O105–H159": 83, "O105–H109–N127": 141, "Hf112–N127–H109": 93}, "imaginary_wavenumber_per_cm": 867, "stiff_vibrations_per_cm": [1305, 1374, 1440, 1458, 1612, 3324, 3391], "bonded_neighbours_Å": {"O105": "H159 1.24, Si82 1.59", "H109": "N127 1.03", "Hf112": "O98 2.03, O104 2.40, N139 2.05, N115 2.14, N152 2.24, N127 2.39", "N127": "H109 1.03, C128 1.47, C126 1.49, Hf112 2.39", "N152": "H160 1.02, H159 1.30, N150 1.45, Hf112 2.24", "H159": "O105 1.24, N152 1.30"}, "bader_charges_e": {"O105": -1.55, "H109": 0.43, "Hf112": 2.57, "N127": -1.12, "N152": -0.89, "H159": 0.57}, "gap_eV": {"r²SCAN+rVV10": 3.39, "HSE06-D3(BJ)": 4.19}, "dipole_e_Å": 0.65, "other_bonds_since_the_reactants": "Si81–N150 formed"}, {"state": "the path's end", "is": "a minimum", "energy_eV": -0.37, "lengths_Å": {"Hf112–N152": 2.17, "H159–O105": 1.01, "H109–N127": 1.02, "N152–H159": 1.81, "O105–H109": 2.15, "Hf112–N127": 2.4}, "stiff_vibrations_per_cm": [1431, 1450, 2881, 3403, 3409], "bonded_neighbours_Å": {"O105": "H159 1.01, Si82 1.62", "H109": "N127 1.02", "Hf112": "N139 2.05, N115 2.14, N152 2.17, N127 2.40, O98 2.06, O104 2.40", "N127": "H109 1.02, C128 1.47, C126 1.49, Hf112 2.40", "N152": "H160 1.02, N150 1.45, Hf112 2.17", "H159": "O105 1.01"}, "bader_charges_e": {"O105": -1.5, "H109": 0.41, "Hf112": 2.57, "N127": -1.11, "N152": -0.9, "H159": 0.62}, "gap_eV": {"r²SCAN+rVV10": 3.23, "HSE06-D3(BJ)": 3.97}, "dipole_e_Å": 0.51, "other_bonds_since_the_reactants": "Si81–N150 formed"}, {"state": "the surface after the step", "is": "a minimum", "lengths_Å": {"Hf112–N152": 2.11, "H159–O105": 0.98, "N152–H159": 2.14}, "stiff_vibrations_per_cm": [1402, 3432, 3448], "bonded_neighbours_Å": {"O105": "H159 0.98, Si82 1.62", "Hf112": "O98 1.97, O104 2.36, N115 2.03, N139 2.05, N152 2.11", "N152": "H160 1.02, N150 1.44, Hf112 2.11", "H159": "O105 0.98"}, "bader_charges_e": {"O105": -1.48, "Hf112": 2.54, "N152": -0.93, "H159": 0.62}, "gap_eV": {"r²SCAN+rVV10": 3.46, "HSE06-D3(BJ)": 4.2}, "band_edges_from_the_vacuum_eV": {"r²SCAN+rVV10": {"highest_filled": -4.51, "lowest_empty": -1.04}, "HSE06-D3(BJ)": {"highest_filled": -5.11, "lowest_empty": -0.92}}, "dipole_e_Å": 0.48, "other_bonds_since_the_reactants": "Si81–N150 formed"}, {"state": "the leaving gas", "is": "a molecule of C₃H₉N", "lengths_Å": {"H109–N127": 1.01}, "stiff_vibrations_per_cm": [1472, 3492], "bonded_neighbours_Å": {"H109": "N127 1.01", "N127": "H109 1.01, C128 1.45, C126 1.45"}, "bader_charges_e": {"H109": 0.33, "N127": -1.03}, "homo_lumo_gap_eV": {"r²SCAN+rVV10": 5.15, "HSE06-D3(BJ)": 5.6}}]}, "structures": {"about": "Positions in Å of the reacting groups and the atoms that hold them, with the vacuum along +z. The slab is periodic in its plane, so two bonded atoms may be printed a cell apart. The minima and saddles are r²SCAN+rVV10's.", "the path's start": "Si81 7.04 -0.51 12.92; Si82 3.39 2.81 12.75; O98 3.49 -1.36 13.89; O104 6.80 -1.69 14.05; O105 3.25 2.21 14.26; H109 2.43 1.73 14.44; Hf112 3.99 -1.65 15.89; N115 4.98 -1.36 17.71; C125 -0.17 -0.93 15.73; C126 1.20 -0.24 15.68; N127 2.22 -0.85 16.53; C128 1.82 -0.82 17.93; H129 -0.65 -0.83 16.71; H130 -0.08 -1.99 15.49; H131 -0.86 -0.51 14.99; H132 1.56 -0.26 14.65; H133 1.07 0.81 15.99; H134 2.63 -1.17 18.56; H135 0.95 -1.46 18.12; H136 1.55 0.21 18.24; N139 3.85 -3.67 15.96; C140 5.15 -4.26 15.74; C149 6.88 2.07 14.80; N150 6.67 0.63 14.95; C151 7.54 0.12 16.02; N152 5.28 0.40 15.30; H153 7.94 2.25 14.61; H154 6.59 2.60 15.72; H155 6.30 2.45 13.97; H156 7.47 0.76 16.91; H157 7.25 -0.89 16.27; H158 8.56 0.13 15.65; H159 4.75 0.72 14.49; H160 5.04 1.06 16.04", "saddle 1": "Si81 7.07 -0.52 12.83; Si82 3.38 2.66 12.82; O98 3.67 -1.40 13.84; O104 6.65 -1.40 14.18; O105 3.24 2.06 14.29; H109 2.99 1.16 14.73; Hf112 4.51 -1.12 15.71; N115 4.96 -0.83 17.78; C125 0.62 -1.21 16.74; C126 1.38 -0.56 15.58; N127 2.69 0.00 15.93; C128 2.54 0.98 17.00; H129 0.28 -0.47 17.47; H130 1.25 -1.92 17.27; H131 -0.25 -1.74 16.36; H132 1.52 -1.29 14.78; H133 0.73 0.22 15.17; H134 3.45 1.57 17.12; H135 2.32 0.53 17.98; H136 1.73 1.69 16.77; N139 4.81 -3.14 15.98; C140 6.09 -3.52 16.57; C149 7.38 2.42 14.98; N150 7.02 1.02 15.12; C151 7.86 0.39 16.13; N152 5.62 0.92 15.44; H153 8.43 2.49 14.71; H154 7.22 2.98 15.92; H155 6.78 2.87 14.19; H156 7.96 1.00 17.03; H157 7.46 -0.58 16.41; H158 8.85 0.25 15.69; H159 5.12 1.34 14.65; H160 5.39 1.52 16.24", "saddle 2": "Si81 6.99 -0.41 13.00; Si82 3.46 2.69 12.80; O98 3.51 -1.55 13.86; O104 6.46 -1.52 14.19; O105 3.46 1.91 14.19; H109 2.54 0.28 14.98; Hf112 4.53 -1.36 15.60; N115 4.83 -1.01 17.70; C125 0.77 -1.67 17.05; C126 1.19 -1.02 15.75; N127 2.44 -0.23 15.86; C128 2.33 0.80 16.90; H129 0.42 -0.95 17.78; H130 1.60 -2.23 17.50; H131 -0.04 -2.38 16.86; H132 1.35 -1.77 14.97; H133 0.39 -0.36 15.39; H134 3.14 1.52 16.79; H135 2.39 0.35 17.89; H136 1.38 1.35 16.81; N139 4.94 -3.33 15.95; C140 6.20 -3.66 16.59; C149 6.98 2.27 14.58; N150 6.74 0.85 14.82; C151 7.69 0.40 15.87; N152 5.38 0.69 15.28; H153 8.03 2.43 14.35; H154 6.73 2.85 15.48; H155 6.36 2.60 13.76; H156 7.68 1.11 16.71; H157 7.42 -0.59 16.22; H158 8.69 0.38 15.43; H159 4.48 1.33 14.59; H160 5.32 1.22 16.15", "the path's end": "Si81 7.01 -0.42 13.04; Si82 3.45 2.73 12.75; O98 3.50 -1.56 13.87; O104 6.46 -1.58 14.17; O105 3.35 2.00 14.20; H109 2.51 0.19 14.99; Hf112 4.56 -1.37 15.63; N115 4.81 -1.07 17.73; C125 0.80 -1.73 17.12; C126 1.19 -1.09 15.81; N127 2.44 -0.28 15.89; C128 2.34 0.77 16.92; H129 0.46 -1.00 17.86; H130 1.64 -2.28 17.56; H131 -0.01 -2.44 16.95; H132 1.35 -1.84 15.04; H133 0.37 -0.44 15.46; H134 3.17 1.47 16.80; H135 2.39 0.33 17.91; H136 1.40 1.33 16.81; N139 4.96 -3.36 15.96; C140 6.23 -3.67 16.60; C149 7.02 2.19 14.59; N150 6.82 0.75 14.82; C151 7.82 0.31 15.82; N152 5.48 0.57 15.33; H153 8.06 2.37 14.34; H154 6.78 2.74 15.51; H155 6.37 2.51 13.79; H156 7.79 0.97 16.69; H157 7.61 -0.71 16.13; H158 8.81 0.37 15.37; H159 4.17 1.51 14.50; H160 5.43 1.15 16.17"}, "notes_on_the_results": {"doubts": ["The path's start lies 1.02 eV above the adsorbed complex. No path up to it was converged, so a higher saddle may lie there. Or a much easier way may start from that complex.", "Another proposed path, which might be lower, came to nothing in DFT. Its hardest step came after the ligand was freed."]}, "run_times": ["search for the lowest product with the learned potential PET-MAD and D3(BJ), 2 runs (160 to 161 atoms): 759 to 1,077 s each on 16 vCPUs (AMD EPYC).", "first guesses at the step's saddles with the learned potential PET-MAD and D3(BJ), 2 runs (160 to 161 atoms): 890 to 940 s each on 16 vCPUs (AMD EPYC).", "relaxations with a learned potential, and not DFT, 3 runs (147 to 160 atoms): 47 to 71 s each on one shared H100.", "checks of the proposed structures with the learned potential PET-MAD and D3(BJ), 3 runs (160 to 161 atoms): 67 to 820 s each on 8 vCPUs (AMD EPYC, Intel Xeon).", "r²SCAN+rVV10 relaxation in our DFT code, with the learned potential PET-MAD choosing the steps, 17 runs (112 to 160 atoms): 32 to 382 s each on 16 vCPUs (AMD EPYC, Intel Xeon, Intel Xeon 6975P-C).", "r²SCAN+rVV10 single point in our DFT code, with a search for lower electronic states, 22 runs (112 to 160 atoms): 43 to 260 s each on 16 vCPUs (AMD EPYC, AMD EPYC 9755, Intel Xeon, Intel Xeon 6975P-C).", "r²SCAN+rVV10 relaxation of a molecule in our DFT code, with the learned potential PET-MAD choosing the steps (49 atoms): 60 s on 16 vCPUs (AMD EPYC).", "r²SCAN+rVV10 single point of a molecule in our DFT code, with a search for lower electronic states (49 atoms): 68 s on 16 vCPUs (AMD EPYC).", "search for the step's paths with the learned potential PET-MAD and D3(BJ) (160 atoms): 15,866 s on 16 vCPUs (AMD EPYC).", "searches for saddles and their ends with a learned potential, and not DFT, 3 runs (160 atoms): 47 to 518 s each on one shared H100.", "turning groups about their bonds, with no energies: 4 s on 4 vCPUs (AMD EPYC).", "r²SCAN+rVV10 relaxation of a molecule in our DFT code, with the learned potential PET-MAD choosing the steps, 3 runs (12 to 13 atoms): 34 to 80 s each on 8 vCPUs (AMD EPYC, Intel Xeon).", "r²SCAN+rVV10 single point of a molecule in our DFT code, with a search for lower electronic states, 3 runs (12 to 13 atoms): 31 to 47 s each on 8 vCPUs (AMD EPYC, AMD EPYC 9755, Intel Xeon).", "r²SCAN+rVV10 search for saddles and their ends in our DFT code, with the learned potential PET-MAD choosing the steps (160 atoms): 6,805 s on 16 vCPUs (AMD EPYC).", "rev-vdW-DF2 single point in our DFT code, with a search for lower electronic states, 2 runs (147 to 148 atoms): 75 to 94 s each on 16 vCPUs (AMD EPYC, Intel Xeon).", "RPBE single point in our DFT code, with a search for lower electronic states, 2 runs (147 to 148 atoms): 64 to 88 s each on 16 vCPUs (Intel Xeon).", "HSE06-D3(BJ) single point in our DFT code, with a search for lower electronic states (147 atoms): 217 s on 16 vCPUs (AMD EPYC).", "ωB97M-V single point in our DFT code, with a search for lower electronic states (147 atoms): 1,513 s on 16 vCPUs (Intel Xeon).", "rev-vdW-DF2 single point of a molecule in our DFT code, with a search for lower electronic states, 2 runs (12 to 13 atoms): 26 to 39 s each on 8 vCPUs (AMD EPYC, AMD EPYC 9755).", "RPBE single point of a molecule in our DFT code, with a search for lower electronic states, 2 runs (12 to 13 atoms): 19 to 20 s each on 8 vCPUs (AMD EPYC, Intel Xeon).", "HSE06-D3(BJ) single point of a molecule in our DFT code, with a search for lower electronic states, 2 runs (12 to 13 atoms): 33 to 46 s each on 8 vCPUs (AMD EPYC, Intel Xeon).", "ωB97M-V single point of a molecule in our DFT code, with a search for lower electronic states, 2 runs (12 to 13 atoms): 85 to 117 s each on 8 vCPUs (AMD EPYC, AMD EPYC 9755).", "HSE06-D3(BJ) single point in our DFT code, with a search for lower electronic states (148 atoms): 20 s on one H200.", "ωB97M-V single point in our DFT code, with a search for lower electronic states (148 atoms): 35 s on one H200.", "rev-vdW-DF2 single points on 5 structures in our DFT code, with a search for lower electronic states (160 atoms): 950 s on 16 vCPUs (Intel Xeon).", "RPBE single points on 5 structures in our DFT code, with a search for lower electronic states (160 atoms): 301 s on 16 vCPUs (Intel Xeon).", "HSE06-D3(BJ) single points on 5 structures in our DFT code, with a search for lower electronic states (160 atoms): 1,346 s on 16 vCPUs (AMD EPYC).", "ωB97M-V single points on 5 structures in our DFT code, with a search for lower electronic states (160 atoms): 3,711 s on 16 vCPUs (AMD EPYC).", "r²SCAN+rVV10 force constants by finite differences in our DFT code, 6 runs (147 to 160 atoms): 594 to 2,202 s each on 16 vCPUs (AMD EPYC, Intel Xeon).", "r²SCAN+rVV10 force constants by finite differences in our DFT code, 2 runs (12 to 13 atoms): 122 to 136 s each on 8 vCPUs (Intel Xeon)."]}